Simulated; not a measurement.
{"formula": "CsSeO2Cl", "space_group": "P2_1/m", "property": "refractive index and optical absorption", "method": {"name": "r²SCAN by independent particles, moved to HSE06's gap, without excitons, local fields, phonons or spin–orbit coupling", "program": "dft", "known_error": "In our tests on 54 crystals with direct gaps over 1.2 eV, it missed the refractive index measured below the gap by 3% on average, while Abbe numbers were about a quarter too high, and absorption near the edge was often only half the measured."}, "notes": ["Local fields, which are strong in a molecule or a molecular ion, would lower the index most along its bonds, and can halve the birefringence.", "The onsets share the error of HSE06's gap. In our tests on 150 semiconductors to which it gave 1 to 4 eV, HSE06 missed the measured gap by 0.3 eV on average, and was up to about 1 eV too narrow in ionic ones.", "Coordinates of k are in the reciprocal axes of the conventional cell.", "The remaining notes are on the crystal's structure and ground state.", "The gap in r²SCAN is typically 20 to 30% too narrow, by our tests."], "values": {"refractive_index_at_long_wavelengths": 1.81, "electronic_permittivity": 3.29, "refractive_index_at_589_nm": 1.9, "refractive_index_at_589_nm_by_polarisation": {"along c": 1.66, "along b": 1.79, "perpendicular to the bc plane": 2.24}, "birefringence_at_long_wavelengths": 0.402, "birefringence_at_589_nm": 0.578, "abbe_number": 9.5, "onset_of_direct_absorption_at_1_per_μm_eV": 3.26, "onset_above_band_gap_eV": 0.03, "onset_of_direct_absorption_at_10_per_μm_eV": 3.29, "direct_absorption_at_589_nm_per_μm": 0, "efficiency_of_an_ideal_solar_cell_0.5_μm_thick_by_direct_absorption_percent": 2.5}, "structure": {"cell": {"a": 5.33, "b": 6.258, "c": 8.152, "beta": 99.07}, "sites": [["Cs", "2e", 0.2083, 0.25, 0.3184], ["Se", "2e", 0.3157, 0.25, 0.8066], ["Cl", "2e", 0.7917, 0.25, 0.9028], ["O", "4f", 0.2889, 0.0393, 0.6862]], "relaxed_in": "r²SCAN", "starting_structure": "a calculated one from the Open Quantum Materials Database"}, "ground_state": {"method": "r²SCAN", "program": "dft", "energy_above_hull_meV_per_atom": 0, "magnetic_order": "none"}, "notes_on_the_results": {"notes": ["Every transition is moved up by 0.75 eV, which makes the least direct gap 3.26 eV, as in HSE06. The band gap in HSE06 is 3.23 eV, and without phonons nothing is absorbed between the two.", "The transition across r²SCAN's least direct gap, at a point near k = (0.5, 0, −0.39), is allowed: its Kane energy 2|p|²/m is 2.38 eV, as a mean over polarisations. That is summed over the 2 transitions within about 0.03 eV of the lowest.", "Some polarisation reaches 1 per μm at 3.26 eV, and at 4.03 eV all of them do, a spread of 0.77 eV. The first polarisation lies perpendicular to the bc plane and the last at 3° from c, 85° apart.", "Up to 10 eV, the mean ε₂, smoothed by 0.1 eV, has peaks of 5.0 at 3.4 eV, 0.94 at 4.5 eV, 2.3 at 5.2 eV and 2.7 at 8.3 eV.", "The mean indices, the absorption, its onsets and the efficiency are from n and k averaged over the three principal polarisations, whose permittivities are the eigenvalues of the complex tensor. The electronic permittivity is the mean of those eigenvalues in the static limit, and so needn't be the mean index squared."]}, "run_times": {"this_property": ["HSE06 single point with band energies (10 atoms, 36 k-points, bands at 4 k-points): 18 s on 16 vCPUs (Intel Xeon).", "r²SCAN single point with independent-particle optics (10 atoms, 72 k-points, 36-point k-mesh for the optics, 93 bands, k·p interpolation between the k-points): 32 s on 4 vCPUs (AMD EPYC).", "r²SCAN single point with independent-particle optics (10 atoms, 72 k-points, 1 k-point for the optics, 22 empty bands): 14 s on 4 vCPUs (AMD EPYC).", "Together these used 7.9 vCPU-minutes."]}}